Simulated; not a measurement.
{"formula": "ScWF6", "space_group": "R-3", "property": "band gap", "method": {"name": "HSE06, without phonons or spin–orbit coupling", "program": "dft", "known_error": "In our one test on a magnet of a 4d or 5d metal HSE06's gap was about 2 eV wider than the measured one, and in 44 magnetic insulators of 3d metals it missed by 0.7 eV on average."}, "notes": ["Whether the gap is direct is judged in the zone of the magnetic cell, which is twice as large as the crystal's primitive cell and folds its bands.", "Excitations within a partly filled d shell can absorb light far below this gap.", "Spin–orbit coupling, which is left out, may change this gap.", "An atomic sphere holds only a third to three quarters of a 4d or 5d ion's spin.", "The remaining notes are on the crystal's structure and ground state.", "The gap in r²SCAN+U may be too narrow, but a U on Mo or W can also open a gap in a crystal that is really a metal.", "The magnetic orders were compared without spin–orbit coupling, which is strong on W, and can change which is lowest.", "r²SCAN+U can choose the wrong magnetic order, or give one to a crystal that really has none."], "values": {"band_gap_eV": 3.79, "gap_type": "direct", "least_direct_gap_eV": 3.79, "band_gap_with_spin_orbit_eV": null, "sizes_of_the_largest_moments_within_atomic_spheres_μB": {"W": 1.51}}, "structure": {"cell": {"a": 5.379, "c": 14.375}, "sites": [["Sc", "3a", 0, 0, 0], ["W", "3b", 0, 0, 0.5], ["F", "18f", 0.0039, 0.3947, 0.7483]], "relaxed_in": "r²SCAN+U (U = 3 eV on W)", "starting_structure": "a calculated one from the Alexandria database"}, "ground_state": {"method": "r²SCAN+U", "program": "dft", "energy_above_hull_meV_per_atom": 0, "band_gap_eV": 3.85, "band_gap_with_spin_orbit_eV": 3.73, "magnetic_order": "antiferromagnetic"}, "notes_on_the_results": {"notes": ["HSE06 with spin–orbit coupling isn't set up here for magnets. The change that the coupling makes in r²SCAN+U would leave a gap of 3.67 eV, but what it does to this partly filled shell there needn't hold in HSE06."]}, "run_times": {"this_property": ["HSE06 single point with band energies (16 atoms, 25 k-points, bands at 4 k-points, spin-polarised): 35 s on 16 vCPUs (AMD EPYC).", "PBEsol+U single point (16 atoms, 16 k-points, spin-polarised): 9 s on 4 vCPUs (AMD EPYC).", "HSE06 single point (16 atoms, 25 k-points, spin-polarised): 46 s on 16 vCPUs (AMD EPYC).", "Together these used 22 vCPU-minutes."]}}